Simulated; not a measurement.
{"material": "amorphous Hf₅₇Y₃₀Al₁₃ oxide", "family": "amorphous high-κ oxides", "design": {"base": "Hf", "second": "Y", "second_percent": 30, "third": "Al", "third_percent": 13, "fourth": null, "fourth_percent": 0, "nitrogen": 0}, "nominal_atomic_percent": {"Al": 4.67, "Hf": 20.47, "O": 64.09, "Y": 10.77}, "method": "One cell of this glass, which learned potentials quenched from the melt and DFT then relaxed. One cell's values scatter about the glass's. Springs kept the hot anions from pairing. So fast a quench leaves more disorder than a real glass has, and the composition may really crystallise or unmix. VASP then calculated the cells in r²SCAN+rVV10 at one k-point, without spin. A cell counts as relaxed if no force is over 0.15 eV/Å. A learned potential proposes how the ions follow a strain or a field, and directions in which it slides are pinned. That can leave one cell's modulus a fifth too high. The moduli are Voigt's averages, an upper bound. Neighbours are counted within 1.32 times the cation's usual distance to its three nearest anions, and their means are over the cations. The mean bond length averages each kind of bond's median. The formation energy is from the elements' crystals and molecules, whose runs had their own cutoff and k-meshes, with no correction. The electrons' responses are plain r²SCAN's. The spectrum is of independent electrons on a finer mesh, with the empty bands raised by HSE06's shift. Tauc's line is fitted where α is 30,000 to 200,000 per cm, and no gap is given where it ends well below the cells' lowest transitions. The index is at 633 nm, from ε∞ in a finite field, with that spectrum's dispersion.", "check_against_measurements": {"summary": "Against measurements on dense films and bulk glasses of oxides and oxynitrides, this method's mean error, and its root-mean-square error in a change, were: density 1% low and 5% (45 cases); Young's modulus 18% low and 21% (29 cases); index 1% high and 3% (34 cases); dielectric constant κ 3% low and 37% (76 cases); Tauc gap 13% low and 23% (31 cases, and 1 with no value). Over amorphous materials of all sorts, they were 1% high and 2% for 50 bond lengths, and 1% high and 13% for 53 coordination numbers. No formation energy or thermal conductivity was compared.", "properties": {"density": {"bar": "met", "least_change_taken_as_resolved": "12%"}, "Young's modulus": {"bar": "missed, with an error in a change of 21% (23% among films), against a bar of 11% and 64% for predicting no change", "least_change_taken_as_resolved": "26%"}, "refractive index": {"bar": "missed, with an error in a change of 4.1% among films, against a bar of 3.5% and 19% for predicting no change", "least_change_taken_as_resolved": "7%"}, "dielectric constant κ": {"bar": "missed, with an error in a change of 37% (45% among films), against a bar of 15% and 90% for predicting no change", "least_change_taken_as_resolved": "57%"}, "Tauc gap": {"bar": "missed, with an error in a change of 23%, against a bar of 9% and 39% for predicting no change", "least_change_taken_as_resolved": "26%"}, "mean bond length": {"bar": "missed, with an error in a change of 2.7% among films, against a bar of 2% and 22% for predicting no change", "least_change_taken_as_resolved": "4%"}, "mean coordination number": {"bar": "missed, with an error in a change of 13% (15% among films), against a bar of 10% and 69% for predicting no change", "least_change_taken_as_resolved": "17%"}}}, "atoms_in_the_cell": {"Al": 5, "Hf": 21, "O": 66, "Y": 11}, "density_g_per_cm3": 7.282, "youngs_modulus_gpa": 93.022, "mean_coordination": 5.892, "mean_bond_length_angstrom": 2.126, "formation_energy_ev_per_atom": -3.7, "bulk_modulus_gpa": 119.525, "shear_modulus_gpa": 33.943, "failures": [], "structure_from_the_learned_potential": {"cubic_cell_side_angstrom": 11.125, "positions_angstrom": {"Al": [[3.826, 6.144, 2.875], [2.666, 2.126, 4.163], [4.901, 1.19, 1.811], [2.724, 6.077, 0.229], [8.913, 1.883, 9.67]], "Hf": [[4.41, 0.159, 9.526], [1.541, 5.457, 5.039], [6.369, 6.152, 0.527], [7.51, 7.25, 3.349], [0.883, 0.609, 8.143], [10.551, 3.999, 7.088], [7.387, 10.528, 5.476], [9.66, 9.669, 3.094], [0.801, 4.049, 2.255], [4.271, 0.173, 6.323], [5.939, 2.912, 9.852], [7.762, 0.729, 1.794], [10.104, 10.06, 10.474], [9.265, 4.626, 4.052], [7.303, 2.542, 6.502], [1.349, 9.68, 4.779], [0.811, 3.598, 10.245], [1.512, 6.142, 8.082], [4.59, 6.523, 8.916], [1.76, 8.926, 10.138], [7.084, 8.656, 8.456]], "O": [[7.506, 2.337, 8.669], [8.416, 6.97, 7.846], [1.691, 7.761, 5.283], [2.443, 5.488, 1.884], [5.676, 7.386, 7.409], [3.893, 7.893, 3.086], [10.939, 8.158, 10.92], [10.546, 3.484, 5.125], [10.01, 3.416, 2.499], [6.459, 2.155, 2.32], [1.683, 2.174, 9.2], [6.039, 1.081, 5.69], [0.645, 9.509, 2.817], [3.551, 9.819, 10.593], [7.788, 3.402, 4.634], [0.088, 5.167, 0.661], [8.358, 6.017, 0.023], [8.653, 8.922, 9.7], [2.806, 7.579, 9.019], [6.454, 7.787, 1.71], [9.303, 10.513, 1.185], [9.952, 3.195, 10.182], [3.075, 11.015, 8.012], [4.019, 2.265, 3.029], [4.893, 1.566, 11.047], [3.345, 1.911, 5.76], [8.732, 6.402, 4.988], [0.146, 5.676, 3.506], [6.113, 10.819, 1.652], [1.859, 3.687, 3.964], [8.811, 0.439, 3.562], [4.818, 1.876, 8.331], [1.306, 2.637, 0.916], [1.296, 1.001, 3.814], [5.597, 9.723, 5.991], [5.935, 10.284, 8.908], [5.143, 4.532, 8.896], [9.447, 7.793, 2.533], [2.231, 5.134, 9.922], [7.766, 9.21, 3.953], [8.534, 0.982, 6.195], [6.282, 7.322, 9.871], [6.109, 6.796, 4.704], [3.604, 11.055, 1.913], [10.821, 2.055, 7.297], [5.239, 5.338, 2.26], [0.883, 11.064, 6.248], [10.361, 9.577, 5.006], [8.178, 9.38, 6.866], [3.275, 10.097, 5.092], [1.665, 4.267, 6.786], [0.003, 5.939, 6.341], [6.591, 4.131, 0.122], [2.202, 7.72, 0.624], [8.04, 1.761, 0.09], [3.483, 5.718, 4.549], [3.447, 5.955, 7.236], [0.87, 10.498, 0.121], [11.079, 4.977, 8.842], [7.914, 5.293, 2.608], [0.525, 9.935, 8.876], [4.4, 6.326, 11.027], [9.985, 0.585, 9.332], [0.171, 7.571, 8.261], [5.736, 3.925, 6.105], [8.555, 4.165, 7.038]], "Y": [[5.765, 3.737, 3.635], [4.25, 7.837, 5.402], [10.483, 1.251, 5.193], [0.346, 7.271, 1.789], [9.673, 6.802, 9.675], [3.814, 3.626, 7.202], [7.075, 5.847, 6.474], [8.761, 4.045, 0.771], [9.955, 7.865, 6.464], [1.603, 0.48, 1.693], [4.565, 9.128, 1.44]]}}, "structure_relaxed_by_dft": {"cubic_cell_side_angstrom": 11.05, "positions_angstrom": {"Al": [[3.843, 6.101, 2.936], [2.75, 2.044, 4.023], [4.535, 1.033, 1.65], [2.648, 5.946, 0.222], [8.796, 1.879, 9.577]], "Hf": [[4.177, 0.061, 9.488], [1.508, 5.438, 5.047], [6.315, 6.066, 0.55], [7.439, 7.231, 3.337], [0.769, 0.54, 8.142], [10.511, 4.056, 7.078], [7.436, 10.521, 5.454], [9.602, 9.593, 3.114], [0.917, 4.06, 2.222], [4.349, 0.216, 6.387], [5.816, 2.792, 9.737], [7.668, 0.681, 1.799], [9.926, 10.044, 10.338], [9.3, 4.721, 3.961], [7.331, 2.576, 6.453], [1.429, 9.734, 4.697], [0.799, 3.497, 10.208], [1.657, 5.96, 8.102], [4.635, 6.421, 8.875], [1.596, 8.734, 9.855], [7.011, 8.654, 8.378]], "O": [[7.433, 2.375, 8.568], [8.534, 7.026, 7.857], [1.715, 7.815, 5.276], [2.532, 5.451, 1.921], [5.711, 7.337, 7.371], [3.788, 7.852, 3.075], [10.79, 8.294, 10.967], [10.649, 3.691, 5.096], [10.042, 3.48, 2.448], [7.109, 2.441, 2.298], [1.661, 2.084, 9.17], [6.092, 1.11, 5.62], [0.656, 9.443, 2.721], [3.506, 9.558, 10.459], [7.95, 3.43, 4.679], [0.427, 5.233, 0.574], [8.294, 5.757, 0.092], [8.453, 8.89, 9.784], [2.912, 7.522, 8.844], [6.378, 7.761, 1.674], [9.525, 10.681, 1.229], [9.857, 3.061, 10.322], [2.903, 10.831, 7.962], [4.19, 2.179, 2.944], [4.67, 1.514, 10.945], [3.41, 1.858, 5.63], [8.711, 6.424, 4.907], [0.21, 5.703, 3.462], [5.883, 10.887, 1.781], [1.947, 3.619, 3.91], [8.724, 0.399, 3.6], [4.736, 1.734, 8.161], [1.314, 2.554, 0.959], [1.354, 0.921, 3.716], [5.666, 9.694, 6.072], [5.791, 10.217, 8.868], [5.124, 4.412, 8.764], [9.367, 7.748, 2.458], [2.371, 4.947, 9.807], [7.688, 9.176, 3.911], [8.589, 1.03, 6.174], [6.328, 7.19, 9.798], [6.053, 6.787, 4.692], [3.251, 10.896, 1.753], [10.811, 2.118, 7.242], [5.245, 5.317, 2.301], [0.856, 11.047, 6.182], [10.353, 9.495, 4.957], [8.228, 9.419, 6.911], [3.341, 10.057, 5.134], [1.694, 4.224, 6.765], [0.137, 6.074, 6.49], [6.361, 4.022, 0.105], [2.123, 7.619, 0.457], [7.789, 1.517, 10.988], [3.435, 5.697, 4.587], [3.528, 5.879, 7.156], [0.974, 10.65, 10.527], [11.009, 4.85, 8.866], [7.803, 5.246, 2.622], [0.093, 9.655, 8.453], [4.349, 6.302, 10.97], [9.85, 0.61, 9.144], [0.41, 7.36, 8.712], [5.794, 3.933, 5.976], [8.536, 4.197, 7.095]], "Y": [[5.937, 3.714, 3.596], [4.213, 7.804, 5.471], [10.486, 1.396, 5.124], [0.419, 7.291, 1.818], [9.577, 6.703, 9.785], [3.86, 3.598, 7.017], [7.181, 5.893, 6.433], [8.458, 3.75, 0.908], [10.203, 8.187, 6.831], [1.22, 0.342, 1.513], [4.416, 8.967, 1.367]]}}, "run_times": ["melt and quench on the learned potential PET-MAD-S 1.6 (with VASP's single points, to correct its pressure), 6 runs (103 atoms): 6,319 to 9,198 s each on 4 vCPUs (AMD EPYC).", "r²SCAN+rVV10 relaxation in VASP, 6 runs (103 atoms): 418 to 2,037 s each on 16 vCPUs (AMD EPYC, Intel Xeon).", "r²SCAN response to a field in VASP, 4 runs (103 atoms): 1,586 to 1,818 s each on 16 vCPUs (AMD EPYC, Intel Xeon).", "r²SCAN+rVV10 force constants in VASP, 4 runs (103 atoms): 620 to 726 s each on 16 vCPUs (AMD EPYC).", "r²SCAN+rVV10 elastic constants in VASP, 6 runs (103 atoms): 1,019 to 1,832 s each on 16 vCPUs (AMD EPYC, Intel Xeon).", "HSE06 levels in VASP, 4 runs (103 atoms): 204 to 404 s each on 16 vCPUs (AMD EPYC, Intel Xeon).", "r²SCAN optical spectrum in VASP, 4 runs (103 atoms): 539 to 993 s each on 16 vCPUs (AMD EPYC)."]}